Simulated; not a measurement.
{"material": "amorphous Si₅₉B₂₇Li₈P₆ oxide", "family": "silicate glasses and oxynitrides", "design": {"base": "Si", "second": "Li", "second_percent": 8, "third": "B", "third_percent": 27, "fourth": "P", "fourth_percent": 6, "nitrogen": 0}, "nominal_atomic_percent": {"B": 9.73, "Li": 2.88, "O": 63.96, "P": 2.16, "Si": 21.26}, "method": "The learned potential PET-MAD-S 1.6 cooled 6 melts of about 99 atoms (starting temperature 4200 to 4500 K) at 120 K/ps, with its pressure corrected to DFT's, to 45% of their starting temperature, and then to 300 K in a few ps. r²SCAN+rVV10 then relaxed each glass's atoms and volume at 0 K. Springs kept the hot anions from pairing. So fast a quench leaves more disorder than a real glass has, and the composition may really crystallise or unmix. VASP then calculated the cells in r²SCAN+rVV10 at one k-point, without spin. A cell counts as relaxed if no force is over 0.15 eV/Å. A learned potential proposes how the ions follow a strain or a field, and directions in which it slides are pinned. That can leave one cell's modulus a fifth too high. The moduli are Voigt's averages, an upper bound. Neighbours are counted within 1.32 times the cation's usual distance to its three nearest anions, and their means are over the cations. The mean bond length averages each kind of bond's median. The formation energy is from the elements' crystals and molecules, whose runs had their own cutoff and k-meshes, with no correction. The electrons' responses are plain r²SCAN's. The spectrum is of independent electrons on a finer mesh, with the empty bands raised by HSE06's shift. Tauc's line is fitted where α is 30,000 to 200,000 per cm, and no gap is given where it ends well below the cells' lowest transitions. The index is at 633 nm, from ε∞ in a finite field, with that spectrum's dispersion.", "check_against_measurements": {"summary": "Against measurements on dense films and bulk glasses of oxides and oxynitrides, this method's mean error, and its root-mean-square error in a change, were: density 1% low and 5% (45 cases); Young's modulus 18% low and 21% (29 cases); index 1% high and 3% (34 cases); dielectric constant κ 3% low and 37% (76 cases); Tauc gap 13% low and 23% (31 cases, and 1 with no value). Over amorphous materials of all sorts, they were 1% high and 2% for 50 bond lengths, and 1% high and 13% for 53 coordination numbers. No formation energy or thermal conductivity was compared.", "properties": {"density": {"bar": "met", "least_change_taken_as_resolved": "12%"}, "Young's modulus": {"bar": "missed, with an error in a change of 21% (23% among films), against a bar of 11% and 64% for predicting no change", "least_change_taken_as_resolved": "26%"}, "refractive index": {"bar": "missed, with an error in a change of 4.1% among films, against a bar of 3.5% and 19% for predicting no change", "least_change_taken_as_resolved": "7%"}, "dielectric constant κ": {"bar": "missed, with an error in a change of 37% (45% among films), against a bar of 15% and 90% for predicting no change", "least_change_taken_as_resolved": "57%"}, "Tauc gap": {"bar": "missed, with an error in a change of 23%, against a bar of 9% and 39% for predicting no change", "least_change_taken_as_resolved": "26%"}, "mean bond length": {"bar": "missed, with an error in a change of 2.7% among films, against a bar of 2% and 22% for predicting no change", "least_change_taken_as_resolved": "4%"}, "mean coordination number": {"bar": "missed, with an error in a change of 13% (15% among films), against a bar of 10% and 69% for predicting no change", "least_change_taken_as_resolved": "17%"}}}, "density_g_per_cm3": {"mean": 2.203, "standard_error": 0.032, "cells": 6}, "youngs_modulus_gpa": {"mean": 52.23, "standard_error": 2.901, "cells": 6}, "refractive_index": {"mean": 1.482, "standard_error": 0.012, "cells": 4}, "static_dielectric_constant": {"mean": 4.199, "standard_error": 0.164, "cells": 4}, "tauc_gap_ev": {"mean": 7.918, "standard_error": 0.148, "cells": 4}, "mean_coordination": {"mean": 3.701, "standard_error": 0.018, "cells": 6}, "mean_bond_length_angstrom": {"mean": 1.582, "standard_error": 0.005, "cells": 6}, "formation_energy_ev_per_atom": {"mean": -2.793, "standard_error": 0.006, "cells": 6}, "reuss_lower_bound_on_youngs_modulus_gpa": 43.84, "neighbours": {"B": {"O": {"number": 3.086, "median_distance_angstrom": 1.372}}, "Li": {"O": {"number": 3.294, "median_distance_angstrom": 1.962}}, "O": {"B": {"number": 0.471, "median_distance_angstrom": 1.372}, "Li": {"number": 0.147, "median_distance_angstrom": 1.962}, "P": {"number": 0.137, "median_distance_angstrom": 1.552}, "Si": {"number": 1.329, "median_distance_angstrom": 1.618}}, "P": {"O": {"number": 4.0, "median_distance_angstrom": 1.552}}, "Si": {"O": {"number": 4.008, "median_distance_angstrom": 1.618}}}, "spectrum": {"note": "Near and below the gap it includes the defect states that so fast a quench leaves.", "photon_energy_ev": [6.9, 7.4, 7.9, 8.4, 8.9, 9.4, 9.9, 10.4, 10.9], "epsilon_2": [0.009, 0.022, 0.044, 0.104, 0.241, 0.533, 1.075, 1.45, 1.668]}, "notes_on_the_results": {"remarks": ["HSE06's highest filled and lowest empty levels at Γ, which may be a defect's, lie 6.50, 6.41, 5.55, 6.72 eV apart in the cells. It puts the six levels on each side of the gap 1.11 eV further apart, on average, than r²SCAN does.", "Tauc's line is fitted to the cells' mean r²SCAN spectrum of independent electrons, raised by that much, where α is 30,000 to 200,000 cm⁻¹. α first reaches 10,000 cm⁻¹ at 7.90 eV and 100,000 cm⁻¹ at 9.25 eV.", "The cells' own indices are 1.498, 1.466, 1.505, 1.457, and those cells' mean density is 2.200 g/cm³."]}, "run_times": ["melt and quench on the learned potential PET-MAD-S 1.6 (with VASP's single points, to correct its pressure), 6 runs (97 to 103 atoms): 4,780 to 5,720 s each on 4 vCPUs (AMD EPYC).", "r²SCAN+rVV10 relaxation in VASP, 6 runs (97 to 103 atoms): 195 to 498 s each on 16 vCPUs (AMD EPYC, Intel Xeon).", "r²SCAN response to a field in VASP, 4 runs (97 to 101 atoms): 588 to 1,085 s each on 16 vCPUs (AMD EPYC, Intel Xeon).", "r²SCAN+rVV10 force constants in VASP, 4 runs (97 to 101 atoms): 259 to 683 s each on 16 vCPUs (AMD EPYC, Intel Xeon).", "r²SCAN+rVV10 elastic constants in VASP, 6 runs (97 to 103 atoms): 520 to 1,804 s each on 16 vCPUs (AMD EPYC, Intel Xeon).", "HSE06 levels in VASP, 4 runs (97 to 101 atoms): 68 to 104 s each on 16 vCPUs (AMD EPYC, Intel Xeon).", "r²SCAN optical spectrum in VASP, 4 runs (97 to 101 atoms): 323 to 557 s each on 16 vCPUs (AMD EPYC, Intel Xeon).", "r²SCAN response to a field in VASP (again, by damped steps, as the Born charges had missed their sum rule), 2 runs (98 atoms): 566 to 1,040 s each on 16 vCPUs (AMD EPYC, Intel Xeon)."]}